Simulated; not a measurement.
{"formula": "Y2CuAg", "space_group": "P4/mmm", "property": "plasma frequency and Fermi velocity", "method": {"name": "r²SCAN", "program": "The DFT code and BoltzTraP2 26.3.1", "known_error": "In our tests on 28 metals, its plasma frequencies missed the measured ones by 13% in the median and were mostly too high, most of all in the magnets Fe and FeSn, at 1.7 and 2.6 times the measured."}, "notes": ["BoltzTraP2 interpolated the bands from 224 irreducible k-points. The sums over the Fermi surface are at 300 K, without spin–orbit coupling. The plasma frequency is Drude's, unscreened. All electrons are taken to have one mean free path λ, which isn't calculated. Correlations that make electrons heavier are left out."], "structure": {"cell": {"a": 3.531, "c": 7.147}, "sites": [["Y", "2g", 0, 0, 0.2363], ["Cu", "1c", 0.5, 0.5, 0], ["Ag", "1d", 0.5, 0.5, 0.5]], "relaxed_in": "r²SCAN", "starting_structure": "a calculated one from the Alexandria database"}, "values": {"plasma_frequency_eV": 4.71, "rms_fermi_velocity_1e5_m_per_s": 5.86, "resistivity_times_mean_free_path_1e-16_ohm_m2": 13.2, "lowest_plasma_frequency_eV": 4.48, "highest_plasma_frequency_eV": 4.82, "resistivity_times_mean_free_path_along_best_axis_1e-16_ohm_m2": 12.4, "resistivity_times_mean_free_path_along_worst_axis_1e-16_ohm_m2": 15.1}, "ground_state": {"method": "r²SCAN", "program": "dft", "energy_above_hull_meV_per_atom": 12, "magnetic_order": "none"}, "notes_on_the_results": {"notes": ["The plasma frequency is 4.82 eV in the ab plane and 4.48 along c, with a root mean square of 4.71. On their own k-mesh, these sums have 0.55 states per eV and atom at the Fermi level.", "The resistivity times λ is 12.4 × 10⁻¹⁶ Ω m² in the ab plane and 15.1 along c, with a harmonic mean of 13.2."]}, "run_times": {"this_property": ["r²SCAN single point with band energies, 3 runs (4 atoms, 486 k-points): from 9 s (bands at 92 k-points) to 15 s (bands at 320 k-points) on 4 vCPUs (AMD EPYC), summing to 37 s.", "BoltzTraP2, band interpolation and Boltzmann transport, 2 runs (4 atoms, 4 bands): 8 s (92 irreducible k-points) and 8 s (224 irreducible k-points) on 4 vCPUs (AMD EPYC).", "Together these used 3.5 vCPU-minutes."]}}